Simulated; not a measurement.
{"formula": "Y4AsTe3", "space_group": "I4/mmm", "property": "Bader charges", "method": {"name": "r²SCAN+rVV10, with Bader's analysis of the density", "program": "our DFT code", "known_error": "In our tests on over 100 crystals, our DFT code's and VASP's mean charges of an element differed by 0.01 e in the median, and by about 0.3 e at most, in perchlorates, where our DFT code's match a calculation with all the electrons."}, "notes": ["Sites are numbered by element in the order of the structure's list, and are given only where an element's atoms differ by 0.05 e or more.", "A Bader charge is not an oxidation state: in a salt it's usually smaller, and in an alloy it also counts how the atoms share the space.", "Our own script averages the atoms' charges, and gives any maximum of the density on a bond between two like atoms of a non-metal or metalloid to those atoms.", "Electrons between the atoms, as in an electride, count as an atom's unless the density has a maximum there.", "The values leave out spin–orbit coupling."], "caution": "The crystal's structure or ground state is in some doubt; see the notes after the results.", "structure": {"cell": {"a": 6.053, "c": 12.185}, "sites": [["Y", "4c", 0, 0.5, 0], ["Y", "4e", 0, 0, 0.2285], ["As", "2a", 0, 0, 0], ["Te", "2b", 0, 0, 0.5], ["Te", "4d", 0, 0.5, 0.25]], "relaxed_in": "r²SCAN+rVV10", "starting_structure": "a calculated one from the Alexandria database"}, "values": {"mean_charges_e": {"Y": 1.67, "As": -2.02, "Te": -1.56}, "charges_of_unlike_sites_e": {"Te1": -1.5, "Te2": -1.58}, "mean_basin_volumes_Å3": {"Y": 16.9, "As": 36.0, "Te": 39.9}}, "ground_state": {"method": "r²SCAN+rVV10", "program": "our DFT code", "energy_above_hull_meV_per_atom": 56, "magnetic_order": "none"}, "notes_on_the_results": {"notes": ["The remaining notes are on the crystal's structure and ground state.", "Another structure of this formula, one from Alexandria in space group Cmmm, lies 38 meV per atom below the crystal."]}, "run_times": {"this_property": ["Our DFT code, r²SCAN+rVV10 single point with Bader charges (8 atoms, 392 k-points): 37 s on 4 vCPUs (Intel Xeon)."]}}